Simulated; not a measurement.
{"formula": "La2Au4GeSi3", "space_group": "P-4m2", "property": "Bader charges", "method": {"name": "r²SCAN, with Bader's analysis of the density", "program": "our DFT code", "known_error": "In our tests on over 100 crystals, our DFT code's and VASP's mean charges of an element differed by 0.01 e in the median, and by about 0.3 e at most, in perchlorates, where our DFT code's match a calculation with all the electrons."}, "notes": ["Sites are numbered by element in the order of the structure's list, and are given only where an element's atoms differ by 0.05 e or more.", "A Bader charge is not an oxidation state: in a salt it's usually smaller, and in an alloy it also counts how the atoms share the space.", "Our own script averages the atoms' charges, and gives any maximum of the density on a bond between two like atoms of a non-metal or metalloid to those atoms.", "Electrons between the atoms, as in an electride, count as an atom's unless the density has a maximum there.", "The values leave out spin–orbit coupling."], "values": {"mean_charges_e": {"La": 1.64, "Au": -1.1, "Ge": 0.14, "Si": 0.33}, "charges_of_unlike_sites_e": {"Au1": -0.95, "Au2": -0.96, "Au3": -1.24, "Si1": 0.25, "Si2": 0.37}, "mean_basin_volumes_Å3": {"La": 21.6, "Au": 23.5, "Ge": 16.9, "Si": 15.6}}, "structure": {"cell": {"a": 4.44, "c": 10.182}, "sites": [["La", "2g", 0, 0.5, 0.2496], ["Au", "1a", 0, 0, 0], ["Au", "1b", 0.5, 0.5, 0], ["Au", "2g", 0, 0.5, 0.6291], ["Ge", "1c", 0.5, 0.5, 0.5], ["Si", "1d", 0, 0, 0.5], ["Si", "2g", 0, 0.5, 0.8706]], "relaxed_in": "r²SCAN", "starting_structure": "a calculated one from the Alexandria database"}, "ground_state": {"method": "r²SCAN", "program": "our DFT code", "energy_above_hull_meV_per_atom": 20, "magnetic_order": "none"}, "run_times": {"this_property": ["Our DFT code, r²SCAN single point with Bader charges (10 atoms, 432 k-points): 33 s on 4 vCPUs (AMD EPYC)."]}}